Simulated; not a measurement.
{"formula": "CuI", "space_group": "F-43m", "property": "relaxed structure and ground state", "method": {"name": "PBEsol", "program": "dft", "in_general": "The crystal is relaxed with density functional theory in a plane-wave PAW code, using PBEsol, a GGA functional, with spin. DFT starts from a learned potential's guess (PET-MAD or PET-OMat) where that lies near the starting structure, and from the starting structure too where the guess goes far. A few collinear magnetic orders are tried wherever a moment survives, and the relaxation keeps the starting symmetry unless such an order lowers it. All this is at 0 K, for perfectly ordered crystals, without zero-point energy, spin–orbit coupling, a Hubbard U or long-range dispersion forces.", "caveats": ["Spin–orbit coupling, which is left out, may narrow this gap. In our tests on 207 iodides, pooled over methods from PBE and r²SCAN to hybrids and G₀W₀, it took 0.2 eV off the gap in the median, and up to 0.5."]}, "values": {"volume_Å3_per_atom": 26.2, "density_g_per_cm3": 6.03, "formation_energy_eV_per_atom": -0.114, "band_gap_eV": 1.17, "least_direct_gap_eV": 1.17, "magnetic_order": "none"}, "structure": {"cell": {"a": 5.94}, "sites": [["Cu", "4a", 0, 0, 0], ["I", "4c", 0.25, 0.25, 0.25]], "relaxed_in": "PBEsol", "starting_structure": "a measured one from the Crystallography Open Database", "before_relaxation": {"space_group": "F-43m", "cell": {"a": 6.054}, "sites": [["Cu", "4a", 0, 0, 0], ["I", "4c", 0.25, 0.25, 0.25]]}}, "measured": ["Measured at an unlisted temperature: a = 6.054 Å (Hull and Keen, Physical Review B, 1994; COD 9013920). The relaxed volume is 5.5% smaller."], "notes_on_the_results": {"notes": ["Relaxed CuI: space group F-43m, 2 atoms in the primitive cell, 26.20 Å³ per atom, 6.03 g/cm³", "Neighbours: Cu has 4 I at 2.57 Å [CuI₄ tetrahedron]. I has 4 Cu at 2.57 Å.", "Formation energy: −0.114 eV per atom, from fcc Cu (space group Fm-3m) and solid I₂ (space group Cmce).", "Magnetism: no moments. No lower state came from starting with parallel or opposed spins.", "Band gap (PBEsol): 1.17 eV, direct, at Γ. Spin–orbit coupling, which is left out, may narrow this gap. In our tests on 207 iodides, pooled over methods from PBE and r²SCAN to hybrids and G₀W₀, it took 0.2 eV off the gap in the median, and up to 0.5."]}, "run_times": {"this_calculation": ["PBEsol single point, 5 runs: from 1 s (2 atoms, 128 k-points, light settings) to 2 s (4 atoms, 64 k-points, spin-polarised, light settings) on 4 vCPUs, summing to 7 s.", "PBEsol relaxation (2 atoms, 6×6×6 k-mesh, 5 steps): 5 s on 4 vCPUs (Intel Xeon).", "PBEsol single point with band energies, 2 runs (2 atoms, 6×6×6 k-mesh): 1 s (bands at 8 k-points) and 2 s (bands at 45 k-points) on 4 vCPUs (Intel Xeon).", "Together these used 60 vCPU-seconds."]}}